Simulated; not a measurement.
{"fragment": "Ti(N(CH3)2)2Cl2", "formula": "TiC4H12N2Cl2", "covered_by": "H*, 19 in the cell, or 13.9 a nm²", "face": "C54-TiSi₂(111)", "about": "Part of a network of reactions for the thermal atomic layer deposition of TiSi2 on itself. The slab was cut from the crystal at rev-vdW-DF2's lattice (a = 4.805, b = 8.267, c = 8.541 Å), and is 6.9 Å thick, with its lowest 42% of atoms held and Si outermost. In rev-vdW-DF2 it had the lowest surface energy of 26 endings of 9 low-index faces that aren't polar, each in its smallest cell, at chemical potentials midway between those of the film's equilibria with its two neighbouring solids. In rev-vdW-DF2's tests of this slab with Cl, CO and an adatom, a finer k-mesh than the energies' moved an energy of adsorption by up to 0.01 eV (1.1%), a wider cell (where the site was the same) by 0.006 eV (0.5%), and more held layers by 0.04 eV (3.5%), where the percentages are of those energies' mean size. The film is taken to be this form of the crystal, though it may grow in another, or be amorphous.", "method": "Plane-wave PAW DFT in our DFT code. rev-vdW-DF2 made the structures and vibrations, from starts that learned potentials proposed, and r²SCAN+rVV10, optB88-vdW and RPBE are single points on those structures. optB88-vdW is close kin to rev-vdW-DF2, so their agreement shows little. RPBE has no dispersion, so it binds large fragments too weakly, to the slab and to each other. A star marks what is adsorbed. Energies are electronic, with no zero-point energy unless they say so. PET-MAD ran with D3 dispersion. The slab is Ti24Si48, with its lowest 30 atoms held, in a cell of 1.36 nm² by 27.5 Å, with a dipole correction. Its k-mesh is 2×2 shifted for structures and 3×3 for energies, which are extrapolated from a Gaussian smearing of 0.2 eV. Each energy had a search for lower electronic states. rev-vdW-DF2's also tested for a magnet, and the other methods have spin only where it found one. In a bond or a structure the slab's atoms are marked (s) and the layer's (l), and z is from the slab's highest atom under the layer alone. Atoms count as bonded within 1.22 times the sum of their covalent radii plus 0.1 Å, and hollows of different stacking aren't told apart. Wavenumbers are with the slab held still, so by the reduced mass the stretch of a bond to one of its atoms is too low, by up to about half where that atom is much the lighter. The layer is held still too, so the stretch of a heavy atom's bond to one of its light atoms can be several times too low. The layer's copies are spectators, and whatever the equation names is added to them. Every structure has that same count, which stay whole on the slab but are arranged anew, and its energy is taken against the layer alone, as its own search arranged it, which needn't be the lowest way. What is added can squeeze the spectators into the rest of a small cell, which can cost more than on a wide face at this coverage. Only a metal atom that is added, bare or in a complex, may bond to spectators, and not if one of its ligands is their like. Any other bond to one counts as another species, and so as another step. Whether such a layer would form, or last at a process's temperature, isn't tested here.", "the_layer_alone_in_rev-vdW-DF2": {"copies_by_their_bonds": {"H to 1 Si and 1 Ti": 13, "H to 1 Si": 6}, "it_rebuilds_the_face": "It moves atoms of the slab by up to about 1.3 Å."}, "known_errors": ["Against 9 binding energies of H, O and small molecules on Ru, Rh and Ir, derived from measurements, the mean absolute error was 0.33 eV (29% of the mean size) in rev-vdW-DF2, 0.49 (43%) in r²SCAN+rVV10, 0.33 (29%) in optB88-vdW and 0.29 (25%) in RPBE. In rev-vdW-DF2, all of them were too strong. RPBE's error is mostly that of NH₃ and two alkanes, which it binds too weakly or not at all. In rev-vdW-DF2, 7 differences between them of over 0.2 eV (0.61 on average) were 25% off, and 100% had the right sign. So rev-vdW-DF2 missed our pass mark (0.2 eV and 25%, with differences under 50% off and 85% right in sign). Trends between faces are barely tested. No measured case had a halogen, a precursor or a large ligand, or was on Mo or a compound.", "In all 26 whole reactions that were checked against tabulated enthalpies (of metal halides, carbonyls and RuO₄), all four methods put the way from the gaseous precursor to the film too far uphill, by a mean 1.6 to 1.9 eV a molecule (47% to 57% of the mean size). Their spread doesn't show this error, and how it's shared among the steps is unknown.", "That check is of clean faces. Among spectators only two values were checked, water's binding among O on Ru and CO's barrier to burning among O on Rh (with 0.44 of a layer, against the measured 0.5), and the mean absolute error was 0.18 eV (20% of the mean size) in rev-vdW-DF2, 0.33 (37%) in r²SCAN+rVV10, 0.18 (21%) in optB88-vdW and 0.27 (30%) in RPBE. These are too few for a pass.", "A lower arrangement may exist. A fragment that is no step's reactant has seldom had such a start.", "Of 161 random states and tops on covered faces, a search twice as long from another seed found one lower by over 0.1 eV for 29 (18%), by 1.12 eV at most, and only a higher one for 25. It found one for 1 of the 2 that had none.", "In 14 random cases with no spin in the narrower cells, VASP's r²SCAN+rVV10 gave the saddles' heights over their two ends within 0.008 eV of this program's on average (1.0% of their mean size), and 0.04 eV at worst."], "search": "The learned potential PET-MAD relaxed 112 starts, and then 144 changes to the lowest. The starts brought the free molecule down onto the layer or into a hole in it, or took its poses from the clean face, so a lower form may lie behind a barrier. Some were set aside, as one of the slab's atoms left its site (7 starts); it broke up (6 starts); two spectators came within bonding distance (2 starts). Another learned potential relaxed the lowest again. DFT relaxed 5 of the proposed structures.", "reaction": "Ti(N(CH3)2)2Cl2(g) → Ti(N(CH3)2)2Cl2*", "its_energy_eV": {"covered": {"rev-vdW-DF2": -0.67, "r²SCAN+rVV10": -0.69, "optB88-vdW": -0.87, "RPBE": 0.43, "range": "1.30 eV, 195% of their mean size (0.20 eV without RPBE)", "signs": "differ, but only by RPBE's"}, "clean": {"rev-vdW-DF2": -1.73, "r²SCAN+rVV10": -1.84, "optB88-vdW": -1.83, "RPBE": 0.17}}, "rise_from_the_clean_face_eV": {"rev-vdW-DF2": 1.07, "r²SCAN+rVV10": 1.16, "optB88-vdW": 0.96, "RPBE": 0.26, "range": "0.90 eV, 104% of their mean size (0.20 eV without RPBE)", "signs": "agree"}, "entrance": "PET-MAD pressed the molecule through the layer onto the slab and lifted it off in several ways, and DFT relaxed only the highest point of the lowest one or two, with the height of its centre held and springs that keep its bonds from stretching far, which can raise it. A point whose layer then moved by over 0.8 Å is passed over, so the easiest way in may be lower. It lay 2.7 Å from the slab, and at 0.08 eV against the free molecule in rev-vdW-DF2. So no clear barrier over the gas was seen, but the potential may hide one further in. In rev-vdW-DF2 it takes 1.3 eV/Å to hold it there, so it's on a steep slope, and the top lies elsewhere. The layer moved by up to 0.3 Å in that relaxation, so a point further in may lie higher.", "in_rev-vdW-DF2": {"bonded": "it lies clear of the slab", "bonded_on_the_clean_face": "Ti to 2 Si and 1 Ti; N to 1 Si (×2)", "bonds_to_the_slab_Å": "none, and the nearest contact is 3.30 Å", "own_bonds_Å": {"Ti1–N6": 1.87, "C2–N6": 1.46, "N6–C7": 1.45, "Ti1–N15": 1.88, "C11–N15": 1.46, "N15–C16": 1.45, "Ti1–Cl20": 2.25, "Ti1–Cl21": 2.26}, "bader_charge_e": -0.01, "bader_charges_e": {"Ti1": 1.93, "C2": 0.33, "N6": -1.1, "C7": 0.34, "C11": 0.32, "N15": -1.1, "C16": 0.35, "Cl20": -0.6, "Cl21": -0.61}, "work_function_eV": {"the_layer_alone": 4.65, "with_it": 4.88}, "wavenumbers_cm-1": "14 24 35 42 45 51 91 95 100 109 111 113 122 149 188 212 218 233 239 289 309 318 331 390 446 574 595 933 940 1040 1042 1049 1052 1098 1100 1136 1146 1240 1244 1382 1385 1407 1410 1411 1415 1424 1430 1432 1434 1451 1455 2860 2869 2879 2882 2900 2916 2927 2933 2983 2993 3014 3015", "to_the_nearest_spectators_Å": ["H13–H(l) 2.47", "H19–H(l) 2.48", "H13–H(l) 2.49"], "structure_Å": "Ti1 0.00 0.00 3.86; C2 1.28 2.42 4.61; H3 0.33 2.42 5.16; H4 2.10 2.45 5.35; H5 1.33 3.35 4.00; N6 1.40 1.24 3.76; C7 2.64 1.17 3.02; H8 2.68 0.26 2.41; H9 2.74 2.04 2.34; H10 3.51 1.18 3.71; C11 -2.76 -0.02 3.40; H12 -3.46 0.35 4.18; H13 -3.30 -0.05 2.44; H14 -2.48 -1.05 3.67; N15 -1.59 0.84 3.30; C16 -1.90 2.20 2.95; H17 -0.99 2.80 2.82; H18 -2.54 2.68 3.72; H19 -2.47 2.24 1.99; Cl20 -0.32 -0.52 6.02; Cl21 0.38 -1.86 2.64; H(l) -3.04 -1.04 0.19; H(l) -1.55 0.76 0.22; H(l) -5.36 0.79 1.32"}, "notes": ["Ti(N(CH3)2)2Cl2* is bound differently on the clean face (Ti to 2 Si and 1 Ti; N to 1 Si (×2)), so the two faces' values are of unlike states."], "notes_on_the_results": {"doubts": ["Ti(N(CH3)2)2Cl2*, with the layer, moves an atom of the slab by about 1.3 Å, so it doesn't simply lie on the face as that was cut."]}, "run_times": ["a search for a fragment's layers with the learned potential PET-MAD (104 atoms): 2,263 s on 16 vCPUs (AMD EPYC).", "anneals by molecular dynamics, and relaxations with a learned potential, and not DFT (91 atoms): 90 s on one shared H100.", "relaxations with a learned potential, and not DFT, 2 runs (91 to 112 atoms): 2 s each on one shared H100.", "rev-vdW-DF2 relaxation of a slab in our DFT code, 9 runs (91 to 112 atoms): 52 to 378 s each on 16 vCPUs (AMD EPYC, Intel Xeon).", "rev-vdW-DF2 single point on a slab in our DFT code, with a search for lower electronic states, 7 runs (91 to 112 atoms): 29 to 942 s each on 16 vCPUs (AMD EPYC, Intel Xeon).", "a search for a fragment's poses with the learned potential PET-MAD (93 atoms): 564 s on 16 vCPUs (AMD EPYC).", "a search for a fragment's poses among spectators with the learned potential PET-MAD (112 atoms): 2,042 s on 16 vCPUs (AMD EPYC).", "r²SCAN+rVV10 single point on a slab in our DFT code, with a search for lower electronic states, 4 runs (91 to 112 atoms): 113 to 396 s each on 16 vCPUs (AMD EPYC, Intel Xeon).", "optB88-vdW single point on a slab in our DFT code, with a search for lower electronic states, 4 runs (91 to 112 atoms): 40 to 84 s each on 16 vCPUs (AMD EPYC, Intel Xeon).", "RPBE single point on a slab in our DFT code, with a search for lower electronic states, 4 runs (91 to 112 atoms): 34 to 90 s each on 16 vCPUs (AMD EPYC, Intel Xeon).", "rev-vdW-DF2 force constants of an adsorbate by finite differences in our DFT code, 4 runs (112 atoms): 404 to 916 s each on 16 vCPUs (AMD EPYC, Intel Xeon).", "rev-vdW-DF2 relaxation with a molecule's height held in our DFT code, with the learned potential PET-MAD choosing the steps, 2 runs (112 atoms): 177 to 183 s each on 16 vCPUs (AMD EPYC)."]}